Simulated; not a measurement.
{"what": "The least recoil energy that knocks F off a surface, as in sputtering and in the ion step of plasma atomic layer etching", "surface": "bare MgO(100), then modified (O replaced by 2 F: 1 in the cell, or 0.7 per nm²)", "kick": "It's given to the F atom, along the outward normal.", "series": "Other records change the material, its ending, the modifier, its coverage, the kicked atoms or the angle.", "method": "Born–Oppenheimer molecular dynamics in plane-wave PAW DFT, with r²SCAN in VASP, a cutoff of 400 eV and no dipole correction. It has Γ alone, Gaussian smearing of 0.08 eV, whose free energy it follows, and the PAW files F, Mg and O.", "search": "The kicked atoms are given one common velocity, and the rest start still, at 0 K. Velocity Verlet moves them on VASP's forces, with no thermostat and a time step that keeps each move under about 0.1 Å. As bonds stretch, the electrons are solved again from spin-polarised starts, and a lower state is taken. A trial near the threshold then goes back to about where that state became the lower. The energy that it still gains is added to the outward motion of the kicked atoms and their ligands. A trial ends once the leading atom has turned back, or has come clear, with whatever it carries, by 2.5 Å more than the covalent radii's sum and at least 4 Å, or by 0.8 Å less once it's over the whole slab and pulled by under 0.2 eV/Å. One that does neither in 1.6 ps or 700 steps, or that nears the slab's next image, counts as not leaving. One that is clear counts as leaving if it has energy to spare. That is its kinetic energy along the normal, less the binding that remains and the numerical drift of the total energy, of which a hot molecule, or one with atoms that weren't kicked, is charged only its rise's share. The binding comes from the slab and the fragment calculated apart, each neutral and as it stands. Kicks are tried until one that takes it off and one that doesn't lie within 6%. That assumes that a stronger kick never does less, which can fail where the atom runs into others or can take them with it. Where that seemed likely, a weaker kick was tried too.", "limits": "This is one site and one direction, and counts only the first flight. What leaves is taken to be neutral, and the electrons stay in their lowest state that was found. Their total spin is free to change, which a real flight may be too quick for, and would then cost more. There are no vibrations, which would spread the threshold, and no spin–orbit coupling, which would lower it for a heavy open-shell atom. It isn't the ion energy at which sputtering begins, since an ion passes on only part of its energy, and that has to be turned outwards.", "check_against_measurements": "Three thresholds in r²SCAN were checked against electron-beam damage. A threshold's largest part is the energy to free an atom, which was checked by 24 elements' cohesive energies, without zero-point or spin–orbit terms. In r²SCAN those are a mean of 0.36 eV (6%) off, and the differences between elements 0.51 eV (25%), of which 94% have the right sign. The three thresholds meet the marks that were set beforehand, and those differences miss theirs, of 20%. Neither check has a surface of this sort, so it's unchecked.", "slab": "Mg₄₈F₂O₄₇, over 141 Å². The slab was cut from the bulk crystal, with 3 planes, of which the lowest is held. Its back is bare and relaxed. The modified layer is the lowest, in r²SCAN+rVV10 in our DFT code, of those that learned potentials proposed after 5,326 trial structures. A plasma leaves a layer that is less ordered, and often thicker. Its lattice is r²SCAN+rVV10's, from our DFT code. Its free atoms were relaxed in r²SCAN in VASP, to a largest force of 0.04 eV/Å.", "threshold_in_r²SCAN": {"eV": 14.6, "between_eV": [14.5, 15.3], "found": "where the spare energy vanishes, by interpolation", "the_F_leaves_just_above_it_as": "F", "ratio_to_the_frozen_removal_energy": 1.94, "note": "After a kick of 14.5 eV, F comes clear, but too slowly along the normal to get away. It then still has 2.3 eV of sideways motion, and wasn't followed further, so it might bounce off, and a kick under this threshold remove it in the end."}, "the_kicked_atoms": {"about": "In r²SCAN, before the kick. Bonds are judged by distance, up to 1.25 times the covalent radii's sum, but none is counted between a compound's cations, and only one for an H on a non-metal. Bader's charges scatter by about 0.1 e between like atoms.", "kicked_mass_Da": 19.0, "depth_of_the_F_under_the_highest_atom_Å": 1.86, "bonds_to_the_rest_Å": {"F–Mg": [1.98, 2.06, 2.06, 2.36, 2.36]}, "Bader_charges_e": {"the_kicked_F": -0.92, "mean_of_the_atoms_that_hold_it": {"Mg": 1.68}}, "the_slab's_gap_on_these_k_points_eV": 4.19}, "frozen_removal_energy": {"about": "The energy to take the kicked atoms far away with every atom frozen, theirs and the slab's, as single points on the r²SCAN structure. The slab and the free atoms are each neutral, and each the lowest that a few starting spins led to. The other methods start from r²SCAN's electronic states, and only rVV10 has long-range dispersion. Nothing relaxes, so it's more than a desorption energy.", "eV": {"r²SCAN": 7.54, "r²SCAN+rVV10": 7.62, "PBEsol": 7.53, "RPBE": 6.74, "HSE06": 7.2}, "the_methods": "agree that it costs energy", "spread_eV": 0.89, "spread_%_of_r²SCAN's": 11.7, "moments_in_r²SCAN_μB": {"free F": 1, "the slab that is left": 1.0}}, "trials_in_r²SCAN": [{"kick_eV": 10.86, "outcome": "the F turned back, while still moving fast sideways", "after_fs": 120, "steps_calculated": 71, "highest_rise_Å": 3.65, "drift_of_the_total_energy_%_of_the_kick": 0.4}, {"kick_eV": 13.57, "outcome": "F comes clear, but would fall back", "after_fs": 71, "steps_calculated": 63, "highest_rise_Å": 4.57, "kinetic_energy_along_the_normal_eV": 1.31, "binding_that_remains_eV": 2.2, "spare_eV": -0.95, "gained_by_changes_of_spin_state_eV": 0.01, "drift_of_the_total_energy_%_of_the_kick": 0.4}, {"kick_eV": 14.5, "outcome": "F comes clear, but would fall back", "after_fs": 63, "steps_calculated": 61, "highest_rise_Å": 4.59, "kinetic_energy_along_the_normal_eV": 2.11, "binding_that_remains_eV": 2.17, "spare_eV": -0.12, "gained_by_changes_of_spin_state_eV": 0.01, "drift_of_the_total_energy_%_of_the_kick": 0.4}, {"kick_eV": 15.3, "outcome": "F leaves", "after_fs": 59, "steps_calculated": 60, "highest_rise_Å": 4.61, "kinetic_energy_along_the_normal_eV": 2.81, "binding_that_remains_eV": 2.14, "spare_eV": 0.6, "gained_by_changes_of_spin_state_eV": 0.01, "drift_of_the_total_energy_%_of_the_kick": 0.4}], "the_slowest_flight_that_left": {"about": "In r²SCAN, after the kick of 15.3 eV. The rise, the kinetic energy and the pull are along the normal, for the centre of mass of the kicked atoms with any ligands that hung on them, less any that have broken away. Their moment is that within the PAW spheres, which hold only part of it.", "columns": ["fs", "rise_Å", "kinetic_energy_eV", "the_cell's_potential_energy_eV", "pull_back_eV_per_Å", "moment_μB"], "rows": [[4.37, 0.54, 14.19, 1.11, 3.95, 0.0], [9.06, 1.07, 11.25, 3.5, 6.43, 0.0], [13.37, 1.5, 8.8, 4.03, 4.44, 0.0], [19.73, 2.07, 6.93, 3.81, 2.68, 0.0], [25.43, 2.53, 5.78, 4.71, 2.35, 0.0], [32.48, 3.04, 4.68, 6.12, 1.93, 0.0], [40.03, 3.53, 3.85, 7.36, 1.44, 0.0], [48.05, 4.01, 3.26, 8.09, 1.01, 0.0], [57.7, 4.55, 2.84, 8.57, 0.56, 0.2]], "hardest_pull_eV_per_Å": 6.43, "at_a_rise_of_Å": 1.07, "as_F_comes_clear": {"angle_from_the_normal_deg": 43, "kinetic_energy_of_its_sideways_motion_eV": 2.39, "kinetic_energy_of_the_slab_eV": 1.53, "largest_move_of_an_atom_of_the_slab_Å": 1.5}}, "least_energy_of_a_particle_that_could_give_the_kick": {"about": "By the kinematics of one elastic head-on collision, from the r²SCAN threshold. They hold only for one direct hit from behind the atom, as by an electron that has crossed a thin foil, and aren't thresholds for a plasma's ions.", "an_ion_eV": {"He": 25.5, "Ne": 14.7, "Ar": 16.8, "Kr": 24.3, "Xe": 33.1}, "an_electron_keV": 114.0}, "tests_of_the_method": {"The frozen removal energy in r²SCAN on a shifted 2×2 mesh": {"eV": 7.59, "difference_eV": 0.05, "difference_%": 0.6}}, "structure": {"about": "In Å, with atoms counted from 0.", "cell": [[11.866, 0.0, 0.0], [0.0, 11.866, 0.0], [0.0, 0.0, 19.9]], "symbols": ["Mg", "Mg", "Mg", "Mg", "Mg", "Mg", "Mg", "Mg", "Mg", "Mg", "Mg", "Mg", "Mg", "Mg", "Mg", "Mg", "O", "O", "O", "O", "O", "O", "O", "O", "O", "O", "O", "O", "O", "O", "O", "O", "Mg", "Mg", "Mg", "Mg", "Mg", "Mg", "Mg", "Mg", "Mg", "Mg", "Mg", "Mg", "Mg", "Mg", "Mg", "Mg", "O", "O", "O", "O", "O", "O", "O", "O", "O", "O", "O", "O", "O", "O", "O", "O", "Mg", "Mg", "Mg", "Mg", "Mg", "Mg", "Mg", "Mg", "Mg", "Mg", "Mg", "Mg", "Mg", "Mg", "Mg", "Mg", "O", "O", "O", "O", "O", "O", "O", "O", "O", "O", "O", "O", "O", "O", "O", "F", "F"], "positions": [[11.847, 11.859, 2.04], [11.847, 2.96, 2.04], [11.847, 5.926, 2.04], [11.847, 8.892, 2.04], [2.948, 11.859, 2.04], [2.948, 2.96, 2.04], [2.948, 5.926, 2.04], [2.948, 8.892, 2.04], [5.915, 11.859, 2.04], [5.915, 2.96, 2.04], [5.915, 5.926, 2.04], [5.915, 8.892, 2.04], [8.881, 11.859, 2.04], [8.881, 2.96, 2.04], [8.881, 5.926, 2.04], [8.881, 8.892, 2.04], [1.464, 1.476, 2.0], [1.464, 4.442, 2.0], [1.464, 7.408, 2.0], [1.464, 10.375, 2.0], [4.431, 1.476, 2.0], [4.431, 4.442, 2.0], [4.431, 7.408, 2.0], [4.431, 10.375, 2.0], [7.397, 1.476, 2.0], [7.397, 4.442, 2.0], [7.397, 7.408, 2.0], [7.397, 10.375, 2.0], [10.364, 1.476, 2.0], [10.364, 4.442, 2.0], [10.364, 7.408, 2.0], [10.364, 10.375, 2.0], [1.473, 1.458, 4.139], [1.465, 4.443, 4.126], [1.474, 7.427, 4.139], [1.47, 10.375, 4.124], [4.409, 1.452, 4.144], [4.429, 4.442, 4.123], [4.412, 7.43, 4.144], [4.418, 10.375, 4.036], [7.404, 1.486, 4.101], [7.397, 4.443, 4.12], [7.404, 7.399, 4.1], [7.4, 10.376, 4.109], [10.368, 1.48, 4.11], [10.37, 4.443, 4.117], [10.367, 7.405, 4.11], [10.365, 10.375, 4.105], [11.831, 11.872, 4.099], [11.851, 2.96, 4.122], [11.851, 5.926, 4.122], [11.831, 8.878, 4.099], [2.96, 11.841, 4.149], [2.951, 2.953, 4.132], [2.952, 5.931, 4.132], [2.962, 8.908, 4.15], [5.922, 11.862, 4.109], [5.91, 2.954, 4.128], [5.911, 5.93, 4.127], [5.922, 8.888, 4.109], [8.875, 11.86, 4.113], [8.882, 2.963, 4.113], [8.882, 5.923, 4.113], [8.874, 8.892, 4.113], [11.809, 11.85, 6.171], [11.847, 2.957, 6.199], [11.846, 5.924, 6.199], [11.81, 8.896, 6.171], [2.832, 11.818, 6.457], [2.942, 2.947, 6.204], [2.943, 5.934, 6.205], [2.834, 8.927, 6.455], [5.989, 11.929, 6.165], [5.917, 2.966, 6.199], [5.916, 5.916, 6.199], [5.989, 8.82, 6.166], [8.89, 11.86, 6.184], [8.89, 2.964, 6.188], [8.888, 5.923, 6.187], [8.888, 8.89, 6.184], [1.468, 4.442, 6.239], [1.447, 7.406, 6.268], [1.343, 10.373, 6.125], [4.433, 4.441, 6.244], [4.436, 7.463, 6.272], [7.415, 1.49, 6.228], [7.399, 4.443, 6.236], [7.413, 7.395, 6.227], [7.371, 10.375, 6.239], [10.357, 1.477, 6.228], [10.364, 4.442, 6.236], [10.356, 7.407, 6.228], [10.322, 10.374, 6.223], [4.436, 13.283, 6.272], [1.447, 13.341, 6.268], [3.181, 10.376, 7.864], [4.646, 10.374, 6.007]], "held_atoms": [0, 1, 2, 3, 4, 5, 6, 7, 8, 9, 10, 11, 12, 13, 14, 15, 16, 17, 18, 19, 20, 21, 22, 23, 24, 25, 26, 27, 28, 29, 30, 31], "kicked_atoms": [96], "direction_of_the_kick": [0, 0, 1], "moves_of_over_0.2_Å_by_the_end_of_the_trial_at_15.3_eV": {"Mg 68": [-0.33, 0.09, 0.26], "Mg 71": [-0.33, -0.09, 0.26], "Mg 72": [0.15, 0.09, 0.38], "Mg 75": [0.15, -0.09, 0.38], "O 84": [-0.04, 0.15, 0.16], "O 93": [-0.04, -0.14, 0.16], "F 95": [-1.44, 0.0, 0.4], "F 96": [2.39, 0.0, 4.61]}}, "run_times": ["r²SCAN relaxation in VASP (97 atoms): 512 s on 16 vCPUs (AMD EPYC).", "single point in VASP (r²SCAN), 7 runs (96 to 97 atoms): 75 to 483 s each on 16 vCPUs (AMD EPYC).", "single points of a free atom or molecule in VASP, in several spin states (r²SCAN) (1 atoms): 45 s on 16 vCPUs (AMD EPYC).", "a leg of a r²SCAN trajectory in VASP, 7 runs (97 atoms): 898 to 4,590 s each on 16 vCPUs (AMD EPYC, Intel Xeon).", "single points in VASP (r²SCAN, r²SCAN+rVV10, PBEsol, RPBE), 2 runs (96 to 97 atoms): 172 to 546 s each on 16 vCPUs (Intel Xeon).", "single points of a free atom or molecule in VASP, in several spin states (r²SCAN, r²SCAN+rVV10, PBEsol, RPBE) (1 atoms): 59 s on 16 vCPUs (AMD EPYC).", "r²SCAN single point in VASP, with Bader's charges by critic2 (97 atoms): 257 s on 16 vCPUs (AMD EPYC).", "single points in VASP (r²SCAN, HSE06), 2 runs (96 to 97 atoms): 378 to 1,130 s each on 16 vCPUs (AMD EPYC).", "single points of a free atom or molecule in VASP, in several spin states (r²SCAN, HSE06) (1 atoms): 47 s on 16 vCPUs (AMD EPYC)."]}